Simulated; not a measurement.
{"what": "Modifying a surface, as before an etch: O replaced by 2 Cl, on bare amorphous InGaZnO₄", "coverage": "9 exchanges in the cell, which is 7.7 per nm²", "series": "The coverage changes, through 1, 2, 4, 7 and 9 in the cell.", "method": "Plane-wave PAW DFT in our DFT code, with a smooth cutoff centred on 570 eV, a Γ-centred 2×2 mesh, a dipole correction, and Gaussian smearing of 0.02 eV, extrapolated to zero. Slabs and gases were relaxed in r²SCAN+rVV10. RPBE, rev-vdW-DF2 and HSE06 are single points on the r²SCAN+rVV10 structures and lattice, and of those only rev-vdW-DF2 has dispersion. The cell keeps the untreated lattice, so a modified layer can be strained. Energies have no zero-point, thermal or spin–orbit terms, and none is a barrier. Each slab's energy had a search for lower electronic states, spin-polarised ones included (a lighter one in HSE06). Each gas is the lowest of a few shapes, in each functional's own lowest spin, which needn't be the measured ground state.", "starting_surface": "Ga₁₂In₁₂Zn₁₂H₆O₅₁, over 116.4 Å². The slab was cut from a glass that the learned potential PET-MAD-S 1.6 quenched from the melt, and that r²SCAN+rVV10 relaxed to zero stress. Its lower part is held, and carries three split water molecules. That potential placed the water, and annealed the slab, and r²SCAN+rVV10 then chose among several forms. This is one patch of 1.2 nm² of one glass, whose sites differ from each other and from other patches'.", "search": "Basin hopping with short anneals, on the learned potentials PET-MAD-XS and PET-MAD-S (1.6), which have no spin, tried 12,105 structures, with the added atoms on the surface, in its bonds and beneath it. From the lowest, 400 more were tried on another learned potential. The lowest structures at a neighbouring coverage (after a further search) and with other added elements were also tried here, first on a learned potential. The structure shown was missed by this coverage's own search, and found by a further search from a neighbouring coverage's lowest. The surface's own atoms could move, but none was added or lost beyond the exchange, which fixes only the net composition. A structure didn't count if a molecule had come off, if two like added atoms had bonded, if one lay among the held atoms, or if it stood over 6 Å above the starting top. DFT calculated 21 of them and relaxed 13, with PET-MAD-S choosing the optimiser's steps. The lowest in this cell needn't be the real surface's form, nor one that it can reach.", "known_errors": "This surface's values haven't been checked against measurements. On elemental metals, r²SCAN+rVV10 overbound 14 measured adatoms by a mean 12% of their bonds (0.41 eV), and RPBE erred by 5%. Against nine measured enthalpies of reactions among main-group gases, the bare electronic energies were off by a mean 2% (0.16 eV) in r²SCAN+rVV10, 8% in RPBE, 5% in rev-vdW-DF2 and 2% in HSE06. Against four of tungsten's fluorides, which also lack spin–orbit coupling, r²SCAN+rVV10 overbound by a mean 7% (0.9 eV). Removal energies haven't been checked against measurements, and aren't etch rates. They can jump by several eV between coverages, with how well the hole heals. Of about 1,600 whose remaining atoms another calculation also reached, a fifth were over 10% lower with the rest in its lowest known form. RPBE's removal energies can be far below the others'. In one test each on Si, TiN and HfO₂, relaxing the slabs in RPBE at its own volume raised them by 1, 5 and 19% (up to 0.65 eV), which closed under a fifth of that difference. A second search, twice as hard and from another seed, ended over 0.05 eV a cell above or below the first in 3 of 78 plain overlayers, and in 33 of 76 rebuilt layers. Those 33 differed by a median 3% of the mean reaction energy (0.04 eV), and four by over 10%. On the same structures and one k-point, VASP differed from our DFT code by a mean 0.7% in both 173 reaction energies (0.01 eV) and 100 removal energies (0.03 eV). Lower structures can still have been missed. A rebuilt layer's shift of levels depends on the structure that its search ended in, which all the methods share. In 76 such layers a second search moved it by a mean 22% (0.24 eV) in r²SCAN+rVV10, and by up to 2 eV, with a change of sign. It moved 78 plain overlayers' shifts by a mean 4%, and seven of those by 0.05 to 0.5 eV.", "lowest_structure_in_r²SCAN+rVV10": "Back bonds broken in the cell, besides those of the atoms that were exchanged: 2. Added atoms that lie beneath a neighbour: 6. Atoms other than H, N, O, S and halogens that lie over 1.2 Å from the starting places that they best match: 2 Ga (up to 6.2 Å; 1 lifted by over 1.5 Å, and at most 5.7), 1 In (up to 5.2 Å; 1 lifted by over 1.5 Å, and at most 3.8) and 2 Zn (up to 4.3 Å; 2 lifted by over 1.5 Å, and at most 2.4). New bonds among the surface's own atoms: 1 Zn–O and 1 Ga–O.", "reaction_energies_eV (negative is downhill)": [{"reaction": "O(surface) + 2 HCl(g) → 2 Cl(surface) + H₂O(g)", "mean_from_the_starting_surface": {"r²SCAN+rVV10": -1.85, "RPBE": -1.38, "rev-vdW-DF2": -1.7, "HSE06": -1.7}, "methods_on_its_sign": "they agree", "mean_from_7_to_9_in_the_cell": {"r²SCAN+rVV10": -0.93, "RPBE": -0.79, "rev-vdW-DF2": -0.88, "HSE06": -0.96}}, {"reaction": "O(surface) + Cl₂(g) → 2 Cl(surface) + 1/2 O₂(g)", "mean_from_the_starting_surface": {"r²SCAN+rVV10": -1.28, "RPBE": -0.83, "rev-vdW-DF2": -0.99, "HSE06": -1.05}, "methods_on_its_sign": "they agree"}], "taking_off_an_atom": {"about": "The energy to take one atom of the surface into the gas, alone or with ligands from within 5 Å. PET-MAD-S ranked up to 12 unlike atoms that have enough within that reach, mostly with only their own and the nearest others, and DFT relaxed what the easiest of those left behind. That had no further search, so each value is an upper bound on its reaction's energy in this cell. A lone atom was taken from a modified site. Bonds and moves are net changes, since a like atom can drop into the hole. Only these products were tried.", "from_this_surface": [{"leaves_as": "InCl₃(g)", "its_unpaired_electrons_in_r²SCAN+rVV10": 0, "energy_eV": {"r²SCAN+rVV10": 1.94, "RPBE": 0.61, "rev-vdW-DF2": 1.6, "HSE06": 1.21}, "methods_on_the_sign": "they agree", "bonds_cut": {"In–Cl": 3, "Ga–Cl": 1, "Zn–Cl": 1}, "net_bonds_gained_by_the_rest": {"Ga–Cl": 1}, "its_ligands": "It had 3 of its 3 ligands, but by the net change it left 1 of those behind, and took 1 from other atoms.", "atoms_tried": 1, "largest_move_of_the_rest_Å": 1.22, "with_the_rest_in_its_lowest_known_form": {"about": "Another calculation reached a lower structure of the remaining atoms, by taking InCl₃ off the surface with O replaced by 2 Cl (9 in the cell), in another structure of that surface. Getting there from this one may take several hops, which weren't calculated.", "energy_eV": {"r²SCAN+rVV10": 1.43, "RPBE": 0.3, "rev-vdW-DF2": 1.15, "HSE06": 0.81}}}, {"leaves_as": "GaCl₃(g)", "its_unpaired_electrons_in_r²SCAN+rVV10": 0, "energy_eV": {"r²SCAN+rVV10": 1.49, "RPBE": 0.44, "rev-vdW-DF2": 1.23, "HSE06": 0.94}, "methods_on_the_sign": "they agree", "bonds_cut": {"Ga–Cl": 1, "In–Cl": 1}, "its_ligands": "It had 3 of its 3 ligands already.", "atoms_tried": 1, "largest_move_of_the_rest_Å": 0.97}, {"leaves_as": "ZnCl₂(g)", "its_unpaired_electrons_in_r²SCAN+rVV10": 0, "energy_eV": {"r²SCAN+rVV10": 1.66, "RPBE": 0.97, "rev-vdW-DF2": 1.3, "HSE06": 1.36}, "methods_on_the_sign": "they agree", "bonds_cut": {"Zn–O": 1, "Zn–Cl": 3, "Ga–Cl": 1, "In–Cl": 1}, "net_bonds_gained_by_the_rest": {"In–Cl": 1, "Ga–Cl": 1}, "its_ligands": "It had 2 of its 2 ligands, but by the net change it left 2 of those behind, and took 2 from other atoms.", "atoms_tried": 2, "largest_move_of_the_rest_Å": 4.56, "with_the_rest_in_its_lowest_known_form": {"about": "Another calculation reached a lower structure of the remaining atoms, by taking ZnCl₂ off the surface with O replaced by 2 Cl (9 in the cell), in another structure of that surface. Getting there from this one may take several hops, which weren't calculated.", "energy_eV": {"r²SCAN+rVV10": 1.4, "RPBE": 0.74, "rev-vdW-DF2": 1.13, "HSE06": 1.07}}}]}, "the_modified_layer": {"about": "All in r²SCAN+rVV10, as means over each group. For the surface's own atoms, two numbers are the values before and after the modification. Bonds are judged by distance. A back bond joins two of the starting surface's atoms, other than H and terminal groups, and counts as broken once it's 25% longer or another atom has gone into it. ICOHP (more negative for a stronger covalent bond, and not a bond energy) and the bond order ICOBI come from our DFT code's own, still provisional projection, and compare only between bonds of the same elements. Bader's charges are left out where their basins are in doubt. Löwdin's depend on the projection, and show only trends.", "added_atoms": [{"atoms": "6 Cl, bonded to 1 Ga", "height_over_those_Å": 0.99, "Bader_charge_e": -0.58, "Löwdin_charge_e": -0.24, "Cl–Ga": {"length_Å": 2.146, "range_Å": [2.11, 2.2], "ICOHP_eV": -6.92, "ICOBI": 0.88}}, {"atoms": "3 Cl, bonded to 1 In and 1 Zn, with at least one of those over 0.6 Å above it", "height_over_those_Å": -0.1, "Bader_charge_e": -0.58, "Löwdin_charge_e": -0.38, "Cl–Zn": {"length_Å": 2.289, "ICOHP_eV": -1.67, "ICOBI": 0.25}, "Cl–In": {"length_Å": 2.525, "range_Å": [2.45, 2.64], "ICOHP_eV": -3.85, "ICOBI": 0.53}}, {"atoms": "2 Cl, bonded to 1 In", "height_over_those_Å": 1.8, "Bader_charge_e": -0.55, "Löwdin_charge_e": -0.24, "Cl–In": {"length_Å": 2.319, "ICOHP_eV": -5.9, "ICOBI": 0.88}}, {"atoms": "2 Cl, bonded to 1 Ga and 1 Zn, with at least one of those over 0.6 Å above it", "height_over_those_Å": 0.24, "Bader_charge_e": -0.58, "Löwdin_charge_e": -0.32, "Cl–Zn": {"length_Å": 2.397, "range_Å": [2.3, 2.49], "ICOHP_eV": -1.25, "ICOBI": 0.19}, "Cl–Ga": {"length_Å": 2.265, "range_Å": [2.23, 2.3], "ICOHP_eV": -5.38, "ICOBI": 0.67}}, {"atoms": "1 Cl, bonded to 1 In and 1 Zn", "height_over_those_Å": 1.13, "Bader_charge_e": -0.6, "Löwdin_charge_e": -0.36, "Cl–In": {"length_Å": 2.638, "ICOHP_eV": -3.05, "ICOBI": 0.4}, "Cl–Zn": {"length_Å": 2.236, "ICOHP_eV": -1.86, "ICOBI": 0.28}}, {"atoms": "1 Cl, bonded to 1 Ga and 1 In", "height_over_those_Å": 1.3, "Bader_charge_e": -0.66, "Löwdin_charge_e": -0.2, "Cl–Ga": {"length_Å": 2.679, "ICOHP_eV": -2.05, "ICOBI": 0.24}, "Cl–In": {"length_Å": 2.49, "ICOHP_eV": -3.99, "ICOBI": 0.51}}, {"atoms": "1 Cl, bonded to 1 Ga and 1 Zn", "height_over_those_Å": 0.89, "Bader_charge_e": -0.58, "Löwdin_charge_e": -0.31, "Cl–Zn": {"length_Å": 2.318, "ICOHP_eV": -1.6, "ICOBI": 0.23}, "Cl–Ga": {"length_Å": 2.262, "ICOHP_eV": -5.42, "ICOBI": 0.66}}, {"atoms": "1 Cl, bonded to 1 Ga and 1 In, with at least one of those over 0.6 Å above it", "height_over_those_Å": -0.08, "Bader_charge_e": -0.59, "Löwdin_charge_e": -0.2, "Cl–In": {"length_Å": 2.6, "ICOHP_eV": -3.14, "ICOBI": 0.43}, "Cl–Ga": {"length_Å": 2.281, "ICOHP_eV": -4.88, "ICOBI": 0.62}}, {"atoms": "1 Cl, bonded to 2 Zn", "height_over_those_Å": 1.46, "Bader_charge_e": -0.57, "Löwdin_charge_e": -0.51, "Cl–Zn": {"length_Å": 2.267, "ICOHP_eV": -1.88, "ICOBI": 0.28}}], "lowest_and_highest_added_atom_over_the_starting_top_Å": [-2.69, 5.61], "mean_distance_to_the_nearest_like_added_atom_Å": {"Cl": 3.41}, "the_surface's_atoms": [{"atoms": "3 Ga, bonded to 1 Cl of the added atoms", "rise_Å": 0.04, "Bader_charge_e": [1.94, 1.9], "change_of_Löwdin_charge_e": -0.1, "back_bonds_an_atom": {"before": 4.0, "kept": 3.3, "lost_in_the_exchange": 0.7}, "kept_back_bonds": {"to": "O", "length_Å": [1.868, 1.87], "ICOHP_eV": [-5.97, -5.84], "ICOBI": [0.626, 0.61]}}, {"atoms": "2 Ga, bonded to 2 Cl of the added atoms", "rise_Å": 0.45, "Bader_charge_e": [1.9, 1.83], "change_of_Löwdin_charge_e": -0.31, "back_bonds_an_atom": {"before": 4.0, "kept": 1.5, "lost_in_the_exchange": 2.5, "new": {"O": 0.5}}, "kept_back_bonds": {"to": "O", "length_Å": [1.831, 1.843], "ICOHP_eV": [-6.5, -6.2], "ICOBI": [0.755, 0.648]}}, {"atoms": "1 lifted Ga, bonded to 4 Cl of the added atoms", "rise_Å": 5.66, "Bader_charge_e": [1.89, 1.65], "change_of_Löwdin_charge_e": -0.4, "back_bonds_an_atom": {"before": 4.0, "kept": 0.0, "lost_in_the_exchange": 4.0}}, {"atoms": "3 In, bonded to 1 Cl of the added atoms", "rise_Å": 0.01, "Bader_charge_e": [1.93, 1.89], "change_of_Löwdin_charge_e": -0.08, "back_bonds_an_atom": {"before": 4.7, "kept": 3.7, "lost_in_the_exchange": 1.0}, "kept_back_bonds": {"to": "O", "length_Å": [2.14, 2.123], "ICOHP_eV": [-4.01, -4.07], "ICOBI": [0.487, 0.491]}}, {"atoms": "1 lifted In, bonded to 5 Cl of the added atoms", "rise_Å": 3.79, "Bader_charge_e": [1.84, 1.7], "change_of_Löwdin_charge_e": -0.45, "back_bonds_an_atom": {"before": 4.0, "kept": 0.0, "lost_in_the_exchange": 4.0}}, {"atoms": "1 Zn, bonded to 1 Cl of the added atoms", "rise_Å": -0.15, "Bader_charge_e": [1.33, 1.29], "change_of_Löwdin_charge_e": -0.03, "back_bonds_an_atom": {"before": 3.0, "kept": 2.0, "lost_in_the_exchange": 1.0, "new": {"O": 1.0}}, "kept_back_bonds": {"to": "O", "length_Å": [1.929, 1.966], "ICOHP_eV": [-2.01, -1.77], "ICOBI": [0.26, 0.231]}}, {"atoms": "1 Zn, bonded to 2 Cl of the added atoms", "rise_Å": 0.02, "Bader_charge_e": [1.28, 1.24], "change_of_Löwdin_charge_e": -0.04, "back_bonds_an_atom": {"before": 4.0, "kept": 2.0, "lost_in_the_exchange": 2.0}, "kept_back_bonds": {"to": "O", "length_Å": [2.097, 1.999], "ICOHP_eV": [-1.2, -1.55], "ICOBI": [0.156, 0.205]}}, {"atoms": "2 lifted Zn, bonded to 3 Cl of the added atoms", "rise_Å": 2.14, "Bader_charge_e": [1.28, 1.25], "change_of_Löwdin_charge_e": -0.06, "back_bonds_an_atom": {"before": 3.0, "kept": 0.5, "broken": 1.0, "lost_in_the_exchange": 1.5, "new": {"O": 0.5}}, "kept_back_bonds": {"to": "O", "length_Å": [1.866, 1.883], "ICOHP_eV": [-2.26, -2.01], "ICOBI": [0.307, 0.258]}}], "broken_back_bonds_in_the_cell": 2}, "levels_eV": {"about": "The edges are the highest filled and lowest empty levels on the mesh, from the vacuum over the top face. The whole slab's are often states of its untreated back, so the upper half's take only levels with a third or more of their weight above about the starting slab's middle, and can jump by 1 eV or more as a level crosses that share. They are a thin slab's, which may be surface states, and aren't the bulk's ionisation energy or electron affinity.", "edges": {"r²SCAN+rVV10": {"before": {"whole_slab": [-7.22, -5.3], "upper_half": [-7.22, -5.3]}, "after": {"whole_slab": [-8.5, -6.95], "upper_half": [-8.5, -5.52]}}, "HSE06": {"before": {"whole_slab": [-8.01, -4.99], "upper_half": [-8.01, -4.99]}, "after": {"whole_slab": [-9.17, -6.73], "upper_half": [-9.17, -5.32]}}}, "rise_of_the_vacuum_level_over_the_held_atoms'_potential": {"r²SCAN+rVV10": 1.84, "RPBE": 1.85, "rev-vdW-DF2": 1.7, "HSE06": 1.92}}, "other_structures": {"others_that_r²SCAN+rVV10_relaxed_to_within_0.01_to_0.2_eV_a_cell": 1, "some_with_other_sites_or_bonds (which needn't be the next lowest)": [{"r²SCAN+rVV10_energy_above_this_one_eV_a_cell": 0.09, "added_atoms": "5 Cl bonded to 1 Ga; 3 Cl bonded to 1 In; 2 Cl bonded to 1 Ga and 1 Zn, with at least one of those over 0.6 Å above it; 2 Cl bonded to 1 In and 1 Zn, with at least one of those over 0.6 Å above it; 1 Cl bonded to 1 Ga and 1 In; 1 Cl bonded to 1 Ga and 1 Zn; 1 Cl bonded to 1 Ga, with at least one of those over 0.6 Å above it; 1 Cl bonded to 1 In and 1 Zn; 1 Cl bonded to 2 Zn; 1 Cl bonded to 2 Zn, with at least one of those over 0.6 Å above it. Broken bonds of the surface's own: 3. New ones: 3."}, {"r²SCAN+rVV10_energy_above_this_one_eV_a_cell": 0.35, "added_atoms": "5 Cl bonded to 1 Ga and 1 Zn; 3 Cl bonded to 1 Ga; 2 Cl bonded to 1 In; 2 Cl bonded to 1 In, with at least one of those over 0.6 Å above it; 2 Cl bonded to 2 Zn; 1 Cl bonded to 1 Ga and 1 In, with at least one of those over 0.6 Å above it; 1 Cl bonded to 1 Ga, with at least one of those over 0.6 Å above it; 1 Cl bonded to 1 In and 1 Zn; 1 Cl bonded to 1 In and 2 Zn, with at least one of those over 0.6 Å above it. Broken bonds of the surface's own: 0. New ones: 2."}]}, "structure": {"about": "Relaxed in r²SCAN+rVV10, in Cartesian Å, and without its 47 deepest atoms.", "cell": [[10.829, 0.0, 0.0], [0.318, 10.751, 0.0], [0.0, 0.0, 31.0]], "added": ["Cl 10.55 8.48 18.96", "Cl 7.63 6.21 18.65", "Cl 9.08 2.44 17.99", "Cl 10.64 5.65 16.84", "Cl 8.60 8.51 16.05", "Cl 7.54 5.16 15.16", "Cl 0.32 3.19 14.51", "Cl 7.97 1.90 14.49", "Cl 10.97 10.31 13.75", "Cl 5.80 7.51 13.62", "Cl 10.83 6.94 13.60", "Cl 3.93 3.73 12.82", "Cl 5.57 10.72 12.20", "Cl 2.99 8.30 12.07", "Cl 8.41 5.47 11.84", "Cl 1.59 1.35 11.51", "Cl 0.99 4.78 10.84", "Cl 8.44 10.58 10.66"], "others": ["Ga 9.30 7.22 17.82", "In 9.24 3.62 16.03", "Zn 8.18 7.16 14.24", "Zn 9.88 1.70 13.29", "O 8.39 8.41 12.68", "Ga 10.17 8.66 12.43", "Ga 6.71 8.85 12.10", "O 9.56 2.31 11.54", "Ga 8.23 3.47 11.07", "Zn 1.83 9.92 11.03", "O 6.51 2.89 10.92", "Ga 4.68 3.36 10.88", "O 10.94 9.00 10.79", "O 6.15 8.32 10.38", "Zn 4.25 8.66 10.21", "O 4.33 1.83 9.83", "In 10.61 2.09 9.73", "O 4.35 4.67 9.62", "In 6.37 1.26 9.61", "O 2.99 10.17 9.37", "O 8.92 3.36 9.29", "In 2.51 5.50 9.21", "Ga 10.22 9.31 9.12", "O 7.19 5.71 9.11", "Ga 7.11 7.52 9.07", "O 3.34 7.42 8.93", "Ga 2.92 1.23 8.81", "O 10.17 0.30 8.54", "O 1.46 2.37 8.48", "Ga 8.71 4.97 8.43", "O 8.76 8.27 8.41", "Zn 5.73 4.56 8.29", "O 10.42 5.51 8.14", "O 6.45 0.03 7.99", "Zn 2.42 8.98 7.97", "O 6.47 2.80 7.96", "O 0.56 8.51 7.88"]}, "run_times": ["r²SCAN+rVV10 relaxation of the starting surface in our DFT code, with other functionals' single points (93 atoms): 1,005 s on 16 vCPUs (Intel Xeon).", "r²SCAN+rVV10 relaxations of a gas in our DFT code, with other functionals' single points, 7 runs (2 to 4 atoms): 89 to 800 s each on 8 vCPUs (AMD EPYC, Intel Xeon).", "relaxations with the treatment undone, on the learned potential PET-MAD-S (1.6): 112 s on 16 vCPUs (Intel Xeon Platinum 8488C).", "HSE06 single points in our DFT code, from r²SCAN+rVV10's states (93 atoms): 36 s on one H200.", "basin hopping on the learned potentials PET-MAD-XS and PET-MAD-S (1.6), 3 runs (102 atoms): 2,921 to 3,145 s each on 16 vCPUs (AMD EPYC, Intel Xeon).", "random changes to structures, with no calculation, 2 runs: 6 s each on 4 vCPUs (AMD EPYC).", "relaxations with a learned potential, and not DFT, 4 runs (102 atoms): 2 to 38 s each on one shared H100.", "r²SCAN+rVV10 relaxations of a coverage's candidates in our DFT code, with other functionals' single points, 2 runs (102 atoms): 736 to 3,968 s each on 16 vCPUs (Intel Xeon, Intel Xeon 6975P-C).", "r²SCAN+rVV10 relaxations of the surfaces that products leave behind, in our DFT code, with other functionals' single points (99 atoms): 2,610 s on 16 vCPUs (Intel Xeon 6975P-C).", "HSE06 single points in our DFT code, from r²SCAN+rVV10's states (102 atoms): 117 s on one H100."]}